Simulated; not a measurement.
{"formula": "Sc3NbAl8", "space_group": "R3m", "property": "orbital make-up of the electronic states", "method": {"name": "r²SCAN, with Löwdin's projections of the states", "program": "our DFT code", "known_error": "In our tests on 61 crystals, our DFT code and VASP agreed within 0.05 eV on a centre and 1 point on a share nine times in ten, but another choice of orbitals often changes a share by 10 to 60% of itself, and typically moves a centre by 0.1 eV, or by 0.3 for an early metal's d and 0.7 for a metal's p."}, "notes": ["Our DFT code projects the states on free atoms' orbitals, made orthogonal by Löwdin's method, and our own script averages over energy, so counts and shares are approximate.", "A shell's centre is the mean energy of the middle 80% of its filled states, over all its element's atoms, and its marks are the means around their 10% and 90% points. Its count includes its share of the bonds, so a formally empty shell has one too.", "Energies are from the Fermi level, and states are counted down to −17 eV. A shell may have gaps between its marks, so its centre is a mean and needn't be a level. Weight in a distant band can pull a mark far out, and the centre too.", "Densities of states are of both spins, and are converged to about 5%, except beside narrow peaks and in dips. Those at the Fermi level are averaged over about 0.1 eV, so beside a steep edge they take in its tail.", "The rest of the states lies in shells that aren't named, such as most elements' outer s, or in no orbital, as between the atoms. Most metals' empty p shells aren't projected on, so their neighbours' counts and shares take in part of that weight.", "The d shell of Sc is wide enough to take in part of the neighbours' states, so its weight in the filled states and at the Fermi level can be too high."], "values": {"filled_shells": {"Sc 3d": {"electrons_per_atom": 1.9, "centre_eV": -1.59, "lower_mark_eV": -4.7, "upper_mark_eV": -0.3}, "Nb 4d": {"electrons_per_atom": 4.4, "centre_eV": -1.69, "lower_mark_eV": -4.4, "upper_mark_eV": -0.4}, "Al 3p": {"electrons_per_atom": 2.4, "centre_eV": -3.69, "lower_mark_eV": -7.9, "upper_mark_eV": -1.0}}, "states_at_the_fermi_level_per_eV_per_atom": 0.4, "mean_states_per_eV_per_atom_in_ranges_from_the_fermi_level": {"−1.5 to 0 eV": 0.55, "−0.3 to 0 eV": 0.35, "0 to 0.3 eV": 0.39, "0 to 1.5 eV": 0.56}, "shares_at_the_fermi_level_percent": {"Sc 3d": 47, "Nb 4d": 22, "Al 3p": 19, "the rest": 13}, "states_at_the_fermi_level_per_eV_per_atom_of_its_element": {"Sc 3d": 0.75, "Nb 4d": 1.05, "Al 3p": 0.11}}, "structure": {"cell": {"a": 5.275, "c": 25.868}, "sites": [["Sc", "3a", 0, 0, 0], ["Sc", "3a", 0, 0, 0.1259], ["Sc", "3a", 0, 0, 0.5026], ["Nb", "3a", 0, 0, 0.6259], ["Al", "3a", 0, 0, 0.3135], ["Al", "3a", 0, 0, 0.8135], ["Al", "9b", 0.1664, 0.8336, 0.8984], ["Al", "9b", 0.1672, 0.8328, 0.3952]], "relaxed_in": "r²SCAN", "starting_structure": "a calculated one from the Alexandria database"}, "ground_state": {"method": "r²SCAN", "program": "our DFT code", "energy_above_hull_meV_per_atom": 24, "magnetic_order": "none"}, "notes_on_the_results": {"notes": ["Within 1.5 eV of the Fermi level the density of states, per eV and atom and averaged over about 0.1 eV, is highest (0.88) at +1.10 eV. Within 1.5 eV of the Fermi level it is lowest (0.27) at +0.45 eV."]}, "run_times": {"this_property": ["Our DFT code, r²SCAN single point with density of states (12 atoms, 8×8×8 k-mesh, 15×15×15 k-mesh for the density of states): 34 s on 16 vCPUs (AMD EPYC)."]}}